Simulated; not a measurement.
{"material": "LuBi", "space_group": "Fm-3m (225)", "method": "Plane-wave PAW DFT in our DFT code, on a perfect, fully ordered crystal, which may really be disordered, or stable only at another pressure or temperature. The main method, r²SCAN, relaxed it at 0 K within its space group, and searched its primitive cell for a lower electronic or magnetic state. Its Fermi surface is in r²SCAN, PBEsol, LAK (the meta-GGA of Lebeda, Aschebrock and Kümmel), HSE06 and r²SCAN with spin–orbit coupling, all from that structure and any moments, with no further search. Spin–orbit coupling is left out unless it's named. The interpolated bands were cut into sheets at a row of energies, for a thermal mean at 295 K, and Chambers's formula was summed over the electrons' semiclassical orbits on them, without magnetic breakdown. Except in any section on phonons, the scattering isn't calculated. Every state is assumed to have either the same mean free path λ or the same relaxation time, whose size then cancels from the weak-field Hall coefficient.", "definitions": "The Hall tensor R is that of E = (R B) × J, and is negative for electrons. Its mean is a third of its trace. The Hall density is 1/|eR|, from that mean, and counts the carriers only for a single round pocket. ρλ is the resistivity times an equal path, and its mean is that of the mean conductivity. The Hall mobility is the size of the mean R over the mean resistivity, so in an anisotropic metal it mixes directions. It's left out where the anisotropy is extreme, or puts it above the mobility for every choice of axes. The ballistic conductance is per area of the named plane. x lies along a, y in the plane of a and b, and z at right angles to both.", "tests": "Our tests, as shares of a Hall tensor's largest component (or of 0.5e-10 m³/C, if that is more), for assumed scattering: in the main method, finer meshes and sheets moved about 4,000 metals' tensors at 0 K by a median 0.3%, about one in 100 by over 10%, and the worst by 56%. Our own sum over the triangles stands in for the orbits where the usual sheets failed, where ρλ differs over tenfold between directions, or where the tensors at 0 and 295 K lie very far apart. In PBEsol, VASP with BoltzTraP2 repeated 131 cells of up to 8 atoms within a median 2.5% for equal paths and 5% for equal times, though a tenth were over about 20% off, and the worst 73%. The finer settings moved the mean transverse magnetoresistance at 100 T nm by a median 0.3% of itself and up to 20%, where it's over 0.001%. HSE06's k-mesh is twice as coarse as the others', and neither it nor the phonons' meshes were tested.", "lab_check": "Our Hall coefficients missed their lab check, which was fixed beforehand for equal paths. In 15 nonmagnetic compounds at room temperature, two of them silicides and none an aluminide, the main method's differed from the measured ones by a median 59%, with one sign wrong, and 5 of 14 elements' signs were wrong too. For equal times the compounds' differed by 57%, with no sign wrong. With the phonons' own scattering they differed by 39%, with no sign wrong, in the 14 that gave a value. Most of the measurements are of films or were read off figures, and three doubtful ones were left out. Other studies of three of our worst misses, which we looked for only afterwards, differ from those used by up to tenfold and lie nearer to ours, so these figures may overstate our errors up to twofold.", "series": ["Crystals in Fm-3m with 1 Bi and 1 X in the primitive cell: Hall coefficients", "Crystals in Fm-3m with 1 Lu and 1 X in the primitive cell: Hall coefficients"], "doubts": ["Dispersion may matter to its structure, and was left out, so any weakly bound layers or chains may lie too far apart.", "Some of these results are doubtful; see the notes after them."], "with_the_phonons'_scattering": {"method": "The linearised Boltzmann equation was solved at 295 K, at each functional's own 0 K lattice and without spin–orbit coupling, with harmonic phonons and their couplings from density-functional perturbation theory. It leaves out thermal expansion, anharmonicity, defects and all other scattering. The mean free path is ρλ over the resistivity, averaged over three axes.", "by_method": {"r²SCAN": {"Hall_coefficient_1e-10_m3_C": 15.2, "resistivity_uohm_cm": 26.1, "mean_free_path_nm": 28.0, "Hall_mobility_cm2_V_s": 58.0, "cell_lengths_A": [6.201, 6.201, 6.201]}, "PBEsol": {"Hall_coefficient_1e-10_m3_C": 14.8, "resistivity_uohm_cm": 19.9, "mean_free_path_nm": 24.0, "Hall_mobility_cm2_V_s": 74.0, "cell_lengths_A": [6.133, 6.133, 6.133]}, "RPBE": {"Hall_coefficient_1e-10_m3_C": 20.7, "resistivity_uohm_cm": 28.1, "mean_free_path_nm": 22.7, "Hall_mobility_cm2_V_s": 74.0, "cell_lengths_A": [6.305, 6.305, 6.305]}}, "the_resistivity's_lab_check": "This method missed its lab check. At room temperature the main method differed from the measured phonon-limited resistivities of 10 compounds by a factor of 1.6 on average (7 too low). Studies of one compound can differ by 70%. It differed from 16 less certain values, most of which include defects' resistance, by a factor of 1.9 on average (15 too low)."}, "Hall_coefficient_at_295_K_for_assumed_scattering_1e-10_m3_C": {"r²SCAN": {"equal_mean_free_paths": -10.4, "equal_relaxation_times": 21.6}, "PBEsol": {"equal_mean_free_paths": -6.7, "equal_relaxation_times": 10.8}, "LAK": {"equal_mean_free_paths": -8.71, "equal_relaxation_times": 16.7}, "HSE06": {"equal_mean_free_paths": -12.0, "equal_relaxation_times": 23.7}, "r²SCAN with spin–orbit coupling": {"equal_mean_free_paths": -11.9, "equal_relaxation_times": 7.53}}, "its_mean_for_equal_paths": {"sign": "All 5 methods with a value have it negative, though they share that assumption.", "range_across_methods_1e-10_m3_C": 5.3, "as_percent_of_their_mean_size": 53.0, "equal_times_give_the_opposite_sign_in": ["r²SCAN", "PBEsol", "LAK", "HSE06", "r²SCAN with spin–orbit coupling"]}, "by_band_in_r²SCAN_for_equal_paths": {"about": "The bands near the Fermi level, upwards in energy, but for those with next to no part. Two that a screw axis sticks together on a face of the zone count as one.", "bands": [{"percent_of_the_conductivity": 6.2, "part_of_the_mean_Hall_coefficient_1e-10_m3_C": 6.78}, {"percent_of_the_conductivity": 18.3, "part_of_the_mean_Hall_coefficient_1e-10_m3_C": 11.9}, {"percent_of_the_conductivity": 20.2, "part_of_the_mean_Hall_coefficient_1e-10_m3_C": 12.3}, {"percent_of_the_conductivity": 55.4, "part_of_the_mean_Hall_coefficient_1e-10_m3_C": -41.4}]}, "magnetoresistance": {"about": "The rise of the resistivity in a field, in % and to no finer than 0.001, for equal paths. It depends only on the field times the path. A mean is over fields and currents along x, y and z. These values have no lab check.", "transverse_mean": {"r²SCAN": {"100 T nm": 1.6, "1000 T nm": 92.0}, "PBEsol": {"100 T nm": 1.4, "1000 T nm": 72.0}, "LAK": {"100 T nm": 1.5, "1000 T nm": 82.0}, "HSE06": {"100 T nm": 1.7, "1000 T nm": 98.0}, "r²SCAN with spin–orbit coupling": {"100 T nm": 1.2, "1000 T nm": 68.0}}, "longitudinal_mean": {"r²SCAN": {"100 T nm": 0.096, "1000 T nm": 1.9}, "PBEsol": {"100 T nm": 0.14, "1000 T nm": 3.4}, "LAK": {"100 T nm": 0.1, "1000 T nm": 2.3}, "HSE06": {"100 T nm": 0.095, "1000 T nm": 1.8}, "r²SCAN with spin–orbit coupling": {"100 T nm": 0.09, "1000 T nm": 2.6}}}, "Fermi_surface": {"r²SCAN": {"rho_lambda_1e-16_ohm_m2": 73.1, "mean_speed_1e5_m_s": 7.27, "ballistic_conductance_1e15_S_m2": {"(001)": 0.0992, "(110)": 0.102, "(111)": 0.104}}, "PBEsol": {"rho_lambda_1e-16_ohm_m2": 52.0, "mean_speed_1e5_m_s": 7.39, "ballistic_conductance_1e15_S_m2": {"(001)": 0.137, "(110)": 0.143, "(111)": 0.147}}, "LAK": {"rho_lambda_1e-16_ohm_m2": 63.5, "mean_speed_1e5_m_s": 7.53, "ballistic_conductance_1e15_S_m2": {"(001)": 0.114, "(110)": 0.117, "(111)": 0.12}}, "HSE06": {"rho_lambda_1e-16_ohm_m2": 80.1, "mean_speed_1e5_m_s": 7.68, "ballistic_conductance_1e15_S_m2": {"(001)": 0.0907, "(110)": 0.0933, "(111)": 0.0951}}, "r²SCAN with spin–orbit coupling": {"rho_lambda_1e-16_ohm_m2": 56.8, "mean_speed_1e5_m_s": 7.57, "ballistic_conductance_1e15_S_m2": {"(001)": 0.127, "(110)": 0.131, "(111)": 0.135}}}, "at_0_K": {"Hall_coefficient_1e-10_m3_C": {"r²SCAN": {"equal_mean_free_paths": -10.7, "equal_relaxation_times": 21.5}, "PBEsol": {"equal_mean_free_paths": -6.8, "equal_relaxation_times": 10.8}, "LAK": {"equal_mean_free_paths": -8.87, "equal_relaxation_times": 16.7}, "HSE06": {"equal_mean_free_paths": -12.3, "equal_relaxation_times": 23.7}, "r²SCAN with spin–orbit coupling": {"equal_mean_free_paths": -12.0, "equal_relaxation_times": 7.51}}, "largest_change_of_a_component_with_finer_meshes_and_sheets_in_r²SCAN": {"equal_mean_free_paths": {"1e-10_m3_C": 0.014, "percent_of_the_largest_component": 0.1}, "equal_relaxation_times": {"1e-10_m3_C": 0.039, "percent_of_the_largest_component": 0.2}}}, "copper_calculated_likewise": {"Hall_coefficient_at_295_K_1e-10_m3_C": {"with_the_phonons'_scattering": {"r²SCAN": -0.399, "PBEsol": -0.389, "RPBE": -0.477}, "equal_mean_free_paths": {"r²SCAN": -0.357, "PBEsol": -0.358, "LAK": -0.35, "HSE06": -0.375}, "equal_relaxation_times": {"r²SCAN": -0.452, "PBEsol": -0.453, "LAK": -0.444, "HSE06": -0.472}}, "transverse_magnetoresistance_at_100_T_nm_percent": {"r²SCAN": 0.027, "PBEsol": 0.027, "LAK": 0.027, "HSE06": 0.028}}, "structure_in_r²SCAN": {"conventional_cell": {"lengths_A": [6.2007, 6.2007, 6.2007], "angles_deg": [90.0, 90.0, 90.0]}, "primitive_vectors_A": [[0.0, 3.1004, 3.1004], [3.1004, 0.0, 3.1004], [3.1004, 3.1004, 0.0]], "fractional_sites": [["Lu", 0.0, 0.0, 0.0], ["Bi", 0.5, 0.5, 0.5]]}, "notes_on_the_results": {"doubts": ["The mean Hall coefficient's sign depends on the scattering: r²SCAN's for equal paths is the opposite of that for equal times and the phonons' own scattering in r²SCAN, PBEsol and RPBE, and so may be wrong.", "In r²SCAN its bands' parts of the mean Hall coefficient for equal paths nearly cancel, so unequal scattering could change even its sign."]}, "run_times": ["r²SCAN relaxation of the crystal, with a search for lower electronic states, in our DFT code (2 atoms): 93 s on 32 vCPUs (Intel Xeon).", "r²SCAN Fermi sheets at 295 K, with their orbits in a magnetic field, in our DFT code (2 atoms): 19 s on 16 vCPUs (Intel Xeon).", "r²SCAN Fermi sheets at 0 K, with their orbits in a magnetic field, in our DFT code, 2 runs (2 atoms): 10 to 19 s each on 16 vCPUs (AMD EPYC, Intel Xeon).", "PBEsol Fermi sheets at 295 K, with their orbits in a magnetic field, in our DFT code (2 atoms): 27 s on 16 vCPUs (Intel Xeon).", "PBEsol Fermi sheets at 0 K, with their orbits in a magnetic field, in our DFT code (2 atoms): 6 s on 16 vCPUs (AMD EPYC).", "LAK Fermi sheets at 295 K, with their orbits in a magnetic field, in our DFT code (2 atoms): 20 s on 16 vCPUs (Intel Xeon).", "LAK Fermi sheets at 0 K, with their orbits in a magnetic field, in our DFT code (2 atoms): 15 s on 16 vCPUs (Intel Xeon).", "HSE06 Fermi sheets at 295 K, with their orbits in a magnetic field, in our DFT code (2 atoms): 13 s on 16 vCPUs (AMD EPYC).", "HSE06 Fermi sheets at 0 K, with their orbits in a magnetic field, in our DFT code (2 atoms): 8 s on 16 vCPUs (AMD EPYC).", "r²SCAN with spin–orbit coupling Fermi sheets at 295 K, with their orbits in a magnetic field, in our DFT code (2 atoms): 16 s on 16 vCPUs (AMD EPYC).", "r²SCAN with spin–orbit coupling Fermi sheets at 0 K, with their orbits in a magnetic field, in our DFT code (2 atoms): 21 s on 16 vCPUs (AMD EPYC).", "r²SCAN phonons and their Hall coefficient, in our DFT code (2 atoms): 1,787 s on 32 vCPUs (AMD EPYC 9755).", "PBEsol relaxation of the crystal, with a search for lower electronic states, in our DFT code (2 atoms): 12 s on 32 vCPUs (AMD EPYC).", "PBEsol phonons and their Hall coefficient, in our DFT code (2 atoms): 399 s on 32 vCPUs (Intel Xeon).", "RPBE relaxation of the crystal, with a search for lower electronic states, in our DFT code (2 atoms): 29 s on 32 vCPUs (Intel Xeon).", "RPBE phonons and their Hall coefficient, in our DFT code (2 atoms): 359 s on 32 vCPUs (Intel Xeon)."]}